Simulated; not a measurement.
{"formula": "LaNiPdSi2", "space_group": "I-4m2", "property": "surface energy and work function", "of": {"face": "(1 0 1)", "terminations": ["half a plane of La, with Ni at 0.97 Å beneath it as cut", "half a plane of La, with Pd at 0.97 Å beneath it as cut"]}, "method": {"name": "r²SCAN on a slab", "program": "dft", "known_error": "In our r²SCAN tests, work functions were 0.2 eV too low on average and up to 0.7 (37 faces of 16 crystals), and five elements' mean surface energies within 21% of measurement; compounds' are untested."}, "notes": ["The slab has no spin, so any moment that Ni would take up at the face is left out.", "The surface stress is rough: in our test on one face of a metal, it went from 0.8 to 1.9 N/m with the mesh and the thickness.", "The cut leaves half of one plane on each side, and a face that ends in a whole plane can have very different values.", "The cut breaks 17.8 La–Si (3.22 Å), 8.9 La–Ni (3.23 Å), 8.9 La–Pd (3.23 Å), 8.9 Ni–Pd (2.97 Å), 4.5 Ni–Si (2.42 Å) and 4.5 Pd–Si (2.42 Å) bonds per nm², for the two new faces together.", "The slab's two sides differ, so its energy and stress are their means, and any pair of numbers is in the order of the terminations.", "The slab is bare and stoichiometric. A learned potential (PET-OMat) chose its cut and starting positions, from which r²SCAN relaxed it, with its middle held. A reconstruction may have been missed, and no other thickness was tried."], "values": {"mean_surface_energy_J_per_m2": 1.49, "work_function_eV": [2.56, 2.61], "mean_tensile_surface_stress_averaged_over_directions_N_per_m": 1.4, "outer_atoms_move_out_from_slab_middle_A": [{"La": -0.2}, {"La": -0.21}]}, "structure": {"cell": {"a": 4.206, "c": 9.8}, "sites": [["La", "2a", 0, 0, 0], ["Ni", "2c", 0, 0.5, 0.25], ["Pd", "2d", 0, 0.5, 0.75], ["Si", "4e", 0, 0, 0.3731]], "relaxed_in": "r²SCAN", "starting_structure": "a calculated one from the Alexandria database", "slab": {"atoms": 40, "thickness_A": 15.5, "surface_cell": {"a": 5.73, "b": 8.26, "gamma": 108.7}}}, "ground_state": {"method": "r²SCAN", "program": "dft", "energy_above_hull_meV_per_atom": 32, "magnetic_order": "none"}, "notes_on_the_results": {"notes": ["Another cut of this face gives 1.52 J/m², as the mean of its two sides."]}, "run_times": {"this_property": ["The learned potential PET-OMat, first guess at the structure, which DFT may not use (5 atoms): 11 s on 4 vCPUs (AMD EPYC).", "The learned potential PET-OMat, screening and relaxations of candidate slabs, 3 runs (at most 112 atoms): from 25 s (1 face) to 2.7 min (13 faces) on 16 vCPUs (AMD EPYC), summing to 3.6 min.", "r²SCAN relaxation in a fixed cell, 6 runs (cell with vacuum): from 39 s (15 atoms, 81 k-points, 5 steps) to 2.0 min (30 atoms, 45 k-points, 5 steps) on 16 vCPUs, summing to 7.0 min.", "r²SCAN single point, 9 runs: from 26 s (20 atoms, 169 k-points, cell with vacuum) to 3.0 min (40 atoms, 70 k-points, cell with vacuum) on 16 vCPUs, summing to 13 min.", "r²SCAN single point, 3 runs (5 atoms): from 1.8 min to 2.9 min (both of those: 2,366 k-points) on 4 vCPUs (Intel Xeon), summing to 6.7 min.", "Together these used 6.7 vCPU-hours.", "These runs were for 6 cuts of its faces together."]}}